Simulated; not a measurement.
{"material": "amorphous C₃₅B₃₀N₂₄Si₁₁ at 2.765 g/cm³", "nominal_atomic_percent": {"B": 30.0, "C": 35.0, "N": 24.0, "Si": 11.0}, "how_its_cells_were_made": "Learned potentials (NEPs) cooled 6 melts of about 100 atoms (starting temperature 4200 to 5000 K) at 9.1 to 39 K/ps, at the stated density. Of several coolings of each, the amorphous one of lowest energy was annealed by the learned potential PET-MAD. The amorphous ones were 5 from NEP89. VASP, in r²SCAN+rVV10 without spin, then relaxed each glass's atoms at 0 K. Springs hindered gas molecules from forming while it was hot. The density is an input. So fast a quench leaves far more dangling bonds than a real film has, and the composition may really crystallise or unmix.", "remarks": ["Some of these results are doubtful; see the notes after them."], "cell": "Number 5 of 5. One cell's values scatter about the glass's.", "atoms_in_the_cell": {"B": 30, "C": 35, "N": 24, "Si": 11}, "structure": {"method": "A learned potential's quench, last relaxed in r²SCAN+rVV10 by our DFT code.", "cubic_cell_side_angstrom": 9.415, "positions_angstrom": {"B": [[0.66, 6.94, 5.39], [4.5, 6.93, 6.11], [5.33, 9.41, 0.12], [8.17, 5.07, 4.67], [8.78, 1.5, 1.69], [7.65, 7.85, 5.41], [4.0, 2.88, 1.95], [5.9, 4.62, 6.52], [8.17, 1.21, 4.18], [3.94, 8.71, 4.09], [2.11, 7.97, 6.69], [8.11, 5.96, 2.04], [0.63, 7.3, 3.29], [4.32, 1.78, 4.37], [5.66, 3.6, 3.85], [1.68, 2.68, 0.83], [7.52, 4.95, 0.02], [2.25, 1.53, 3.12], [2.99, 2.97, 7.8], [3.91, 4.57, 4.54], [6.04, 1.03, 5.59], [3.23, 7.63, 0.73], [4.42, 7.95, 2.11], [6.27, 8.56, 7.31], [1.09, 4.6, 7.25], [3.1, 4.98, 0.78], [0.38, 2.93, 4.52], [7.61, 3.54, 2.13], [0.26, 7.91, 0.86], [8.34, 5.55, 7.04]], "C": [[6.32, 7.64, 4.65], [6.74, 3.67, 9.08], [6.57, 1.93, 6.69], [7.37, 5.64, 3.45], [8.93, 7.67, 4.64], [2.47, 3.98, 4.37], [1.65, 8.48, 2.76], [5.06, 6.57, 2.87], [0.77, 7.41, 6.99], [1.57, 6.32, 4.13], [1.14, 0.38, 3.32], [1.73, 4.33, 0.99], [9.06, 0.64, 2.97], [8.61, 4.5, 1.41], [6.67, 2.37, 0.33], [0.12, 4.4, 4.42], [5.55, 2.21, 7.82], [0.4, 5.98, 6.77], [6.02, 3.63, 7.9], [5.14, 3.83, 5.29], [5.03, 8.14, 5.15], [6.65, 4.34, 2.99], [3.0, 7.96, 3.17], [4.91, 2.45, 3.11], [5.27, 9.18, 6.27], [2.89, 6.67, 3.71], [4.17, 2.16, 7.12], [0.49, 4.49, 1.19], [6.34, 6.73, 3.61], [1.87, 2.6, 4.32], [1.39, 4.91, 4.21], [4.71, 2.45, 5.7], [5.85, 1.49, 9.11], [4.03, 5.9, 3.78], [1.73, 8.45, 1.14]], "N": [[0.13, 3.46, 7.46], [6.77, 0.85, 4.22], [6.09, 8.37, 8.71], [7.56, 4.71, 6.04], [2.17, 2.15, 8.79], [2.29, 0.01, 6.51], [2.53, 4.35, 7.55], [3.83, 9.26, 8.99], [0.31, 1.98, 0.76], [9.07, 0.9, 7.54], [7.77, 5.81, 8.3], [3.38, 6.24, 0.07], [2.77, 1.97, 1.73], [8.74, 2.13, 5.06], [4.2, 4.15, 1.23], [3.45, 0.67, 4.11], [9.07, 7.16, 2.06], [7.32, 2.08, 1.63], [7.55, 8.13, 6.8], [5.36, 9.18, 1.7], [3.23, 7.12, 6.75], [8.73, 8.14, 9.28], [5.12, 5.86, 6.89], [6.88, 6.09, 0.98]], "Si": [[0.41, 2.05, 8.42], [3.82, 0.33, 7.24], [8.15, 2.93, 6.48], [1.91, 0.82, 5.05], [2.55, 0.61, 0.43], [8.16, 8.34, 3.16], [5.53, 5.23, 1.72], [8.99, 8.66, 7.63], [7.27, 7.22, 9.12], [6.02, 1.08, 2.63], [3.58, 5.81, 7.78]]}}, "density": {"method": "It's an input.", "g_per_cm3": 2.77}, "pressure": {"method": "The static pressure at that density, in r²SCAN+rVV10 by our DFT code.", "known_error": "It was within 1.5 GPa of VASP's in 19 films. It depends on the quench, and isn't a prediction of a deposited film's stress.", "gpa": 2.8}, "thermal_conductivity": {"method": "Calculated by the harmonic theory of Allen and Feldman, in r²SCAN+rVV10 without spin, by our plane-wave PAW DFT code. That relaxed the cell's atoms again at its volume, to 0.003 eV/Å, and found its force constants by perturbation theory, at 500 eV and the k-point (¼, ¼, ¼). They were interpolated to 4×4×4 wavevectors. The long-ranged forces of the Born charges are left out in this cell, where the filled and empty levels at that k-point, which may be a defect's, lie within 0.5 eV, and the levels there are smeared by 0.05 eV. A mode's diffusivity sums its couplings to the others by the heat flux, and we gave that sum's delta function a Gaussian's standard deviation of 2.3 meV, which is four spacings of the lower half of the modes. The modes have Bose–Einstein statistics, and the structure is frozen at every temperature. Anharmonicity, the long free paths of sound waves, any electrons' heat and a film's interfaces are left out.", "known_error": "It failed its check, and can read far too low. For 17 films of silicon nitride, silicon and carbon at room temperature, it gave a median 0.7 of the measured value, and 0.4 to 1.0 for eight in ten. It told them apart no better than one constant does. Hydrogenated silicon came out at a third of the measured value, and a bulk diamond-like carbon at under a tenth. Three carbon films read 0.8 to 1.5 at room temperature, and 0.4 to 0.9 at 100 K.", "cautions": ["Some of these results are doubtful; see the notes after them."], "at_300_k_w_per_m_k": 1.53, "along_x_y_and_z_at_300_k_w_per_m_k": [1.67, 1.59, 1.33], "by_temperature_w_per_m_k": {"100 K": 0.437, "150 K": 0.772, "200 K": 1.08, "250 K": 1.33, "300 K": 1.53, "400 K": 1.81, "500 K": 1.99, "600 K": 2.1}, "notes_on_the_results": {"cautions": ["In this cell, halving or doubling the Gaussian changes the value at 100 K by 18%."]}}, "notes_on_the_results": {"remarks": ["1 of the 6 melts ended with crystallites or stacked layers, and is left out."]}, "run_times": ["r²SCAN+rVV10 relaxation, perturbation theory and Allen–Feldman sums in our DFT code (100 atoms): 323 s on 16 vCPUs (AMD EPYC)."]}